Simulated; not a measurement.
{"formula": "Mg2PtSi2", "space_group": "C2/m", "property": "optical response and colour of a metal", "method": {"name": "r²SCAN", "program": "dft", "known_error": "In our tests on 21 metals, its reflectance near 633 nm missed the measured one by 4 percentage points in the median, but by 19 to 28 in copper, TiN and AuAl₂, and in an earlier test by 38 in VN."}, "notes": ["The spectrum is that of independent particles, without local fields or spin–orbit coupling. The free electrons' damping isn't calculated, but taken as 0.1 eV. The transitions between bands are smeared by 0.1 eV, and their lifetimes, which would smooth peaks and dips, are left out.", "A reflectance is a flat surface's at normal incidence, and the colour is that of its mirror reflection in daylight. They and ε are means over polarisations. The film is free-standing and has that mean ε, and the sunlight is AM1.5G. The sphere is far smaller than the wavelength, and a value for a range is a mean over photon energy. The dip is the lowest clear local minimum from 390 to 750 nm, and its place is only rough.", "The lowest plasmon is taken as the first energy at which ε₁ rises through zero with an ε₂ under 2, or under 5 if that zero is sharp. The strongest peak of energy loss can lie far higher. Over 8 eV ε₁ often grazes zero, so the plasmon can be many eV wide, and another zero could have counted. Its energy hasn't been tested against measurement."], "structure": {"cell": {"a": 9.516, "b": 4.115, "c": 9.715, "beta": 115.96}, "sites": [["Mg", "4i", 0.0037, 0, 0.3197], ["Mg", "4i", 0.1923, 0, 0.1101], ["Pt", "4i", 0.2757, 0, 0.6602], ["Si", "4i", 0.3605, 0, 0.4468], ["Si", "4i", 0.4782, 0, 0.1105]], "relaxed_in": "r²SCAN", "starting_structure": "a calculated one from the Open Quantum Materials Database"}, "values": {"unscreened_plasma_energy_of_free_electrons_eV": 4.59, "least_unscreened_plasma_energy_over_polarisations_eV": 3.35, "polarisation_of_plasmon_and_onset": "in the direction in which the crystal conducts best", "lowest_plasmon_eV": 17.21, "interband_onset_eV": null, "reflectance_percent": {"450 nm": 48, "550 nm": 49, "633 nm": 48, "650 nm": 49}, "permittivity_at_633_nm": {"ε1": 5.1, "ε2": 16}, "dip_in_reflectance": {"wavelength_nm": 480, "reflectance_percent": 47}, "interband_ε2": {"0.5 eV": 54, "0.75 eV": 28, "1 eV": 20, "1.25 eV": 15, "1.5 eV": 15, "2 eV": 16, "3 eV": 18, "5 eV": 7.4}, "colour_CIELAB": {"L*": 75, "a*": 1, "b*": 0, "C*": 1}, "sunlight_absorbed_by_an_opaque_piece_percent": 45, "daylight_through_a_10_nm_film_percent": 25, "width_of_hyperbolic_range_eV": 0.0, "absorption_of_a_small_sphere_in_water_um2_per_um3": {"400 to 700 nm": 13, "700 to 1350 nm": 6.9}, "mean_interband_ε2_from_800_to_2500_nm": 23}, "ground_state": {"method": "r²SCAN", "program": "dft", "energy_above_hull_meV_per_atom": 9, "magnetic_order": "none"}, "notes_on_the_results": {"notes": ["The free electrons' plasma energy is 4.59 eV (5.7 along b, 4.4 at 57° from c and 3.3 at 31° from a). The plasmon is given for light polarised in the direction in which the crystal conducts best. That polarisation's ε₁ first rises through zero at 2.35 eV, but with an ε₂ of 11 that is too damped to count as a plasmon. The lowest zero that is sharp, or has little loss, is the plasmon at 17.21 eV.", "For light polarised in the direction in which the crystal conducts best, the ε₂ of the transitions between bands is already over 1 at 0.3 eV, the lowest energy that is looked at, so no onset is given. A clear window, in which it stays under 1 just above the plasmon, is looked for only where the plasmon lies under 5 eV.", "At 633 nm, by axis, ε is −3.7 + 14i along b, 4.8 + 17i at 41° from c and 14 + 17i at 16° from a. Depending on the polarisation, the reflectance runs from 44 to 54%, a contrast of 10 points.", "The absorption of a small sphere of it in water has no strong, clear peak between 0.5 and 5 eV, but rises to 72 μm² per μm³ by 5 eV. The sphere's plasmon needs ε₁ near −3.5 and a small ε₂.", "From 0.93 eV to 2.35 eV, ε₁ is negative for one polarisation and positive for another, and that is the widest of several such stretches. But to count as hyperbolic it has to be larger in size than ε₂ in both, and no such range is 0.05 eV wide. Within that stretch it comes nearest at 1.28 eV, where ε is −8.5 + 16i at 58° from a and 8.2 + 16i at 32° from c."]}, "run_times": {"this_property": ["r²SCAN single point with independent-particle optics (10 atoms, 450 k-points, 109 bands, k·p interpolation between the k-points): 32 s on 16 vCPUs (AMD EPYC)."]}}